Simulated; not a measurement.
{"formula": "Pt2Ag6Au", "space_group": "C2/m", "property": "Bader charges", "method": {"name": "r²SCAN, with Bader's analysis of the density", "program": "our DFT code", "known_error": "In our tests on over 100 crystals, our DFT code's and VASP's mean charges of an element differed by 0.01 e in the median, and by about 0.3 e at most, in perchlorates, where our DFT code's match a calculation with all the electrons."}, "notes": ["Sites are numbered by element in the order of the structure's list, and are given only where an element's atoms differ by 0.05 e or more.", "A Bader charge is not an oxidation state: in a salt it's usually smaller, and in an alloy it also counts how the atoms share the space.", "Our own script averages the atoms' charges, and gives any maximum of the density on a bond between two like atoms of a non-metal or metalloid to those atoms.", "Electrons between the atoms, as in an electride, count as an atom's unless the density has a maximum there.", "The values leave out spin–orbit coupling."], "values": {"mean_charges_e": {"Pt": -0.41, "Ag": 0.16, "Au": -0.17}, "charges_of_unlike_sites_e": {"Ag1": 0.15, "Ag2": 0.12, "Ag3": 0.22}, "mean_basin_volumes_Å3": {"Pt": 19.1, "Ag": 15.7, "Au": 18.1}}, "structure": {"cell": {"a": 9.136, "b": 4.065, "c": 8.613, "beta": 109.68}, "sites": [["Pt", "4i", 0.3359, 0, 0.7789], ["Ag", "4i", 0.0021, 0, 0.6673], ["Ag", "4i", 0.3303, 0, 0.4437], ["Ag", "4i", 0.332, 0, 0.1123], ["Au", "2a", 0, 0, 0]], "relaxed_in": "r²SCAN", "starting_structure": "a calculated one from the Alexandria database"}, "ground_state": {"method": "r²SCAN", "program": "our DFT code", "energy_above_hull_meV_per_atom": 37, "magnetic_order": "none"}, "run_times": {"this_property": ["Our DFT code, r²SCAN single point with Bader charges (9 atoms, 675 k-points): 14 s on 16 vCPUs (AMD EPYC)."]}}